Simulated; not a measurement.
{"material": "amorphous Sn₀.₈Hf₀.₂O₂ on 4H-SiC", "family": "amorphous insulators on GaN and silicon carbide", "design": {"channel": "4H-SiC", "host": "Sn", "guest": "Hf", "share": 0.2, "nitrogen": 0}, "what": "one cell of amorphous Sn₀.₈Hf₀.₂O₂", "formula": "Hf7Sn28O70", "method": "Quenched from the melt with the learned potential PET-MAD, which also gave the vibrations, and relaxed with its cell in r²SCAN (our DFT code). The gap with vibrations is from one snapshot, so its difference from the gap at rest is noisy. A gap is at Γ. It passes over one filled level for every 20 anions, and up to as many empty ones that are spread over fewer than ten atoms. The optical permittivity is from r²SCAN in VASP.", "check_against_measurements": {"summary": "Barriers for holes were compared with 18 photoemission values from three groups, mostly of simple oxides on GaN. A change of insulator within one group's values was 0.63 eV off, against 1.03 eV for predicting no change, but among the metal oxides alone it was hardly better than predicting no change. Barriers for electrons failed the same check (1.6 eV off, no better than no change), and oxynitrides, the interface's own dipole and the other properties are unchecked.", "properties": {"barrier for holes": {"bar": "missed, with an error in a change of 0.63 eV, where 0.5 was allowed and predicting no change gives 1.03", "least_change_taken_as_resolved": "0.65 eV"}}, "failed": {"barrier for electrons": "an error in a change of 1.63 eV, against a bar of 0.50 and 1.60 for predicting no change"}}, "known_limit": "Against 12 measured cases on GaN and SiC, ten of this method's conduction edges were within about 0.8 eV, as often high as low. MgO's was about 3 eV too low, and that of an oxide of Al and Ti 1.5 eV too high. So a change in the barrier for electrons between insulators was no better than predicting none.", "caveats": ["By our own rule, a cell is partly crystallised if its cations' strongest Bragg peak is over half a perfect crystal's. Glassy ones have 0.15 to 0.4 of it, and some lie between.", "The hybrid's gaps of these glasses can miss those of real films by about 2 eV either way. Silica's is 9.9 eV against a measured 8.9 (Afanas'ev and Stesmans, 2000), and MgO's barriers on GaN are 2.3 eV for holes and 0.1 for electrons, against a measured 1.2 and 2.8 (Supardan and colleagues, 2019)."], "quench_ps": 14.4, "partly_crystallised": false, "density_g_cm3": 6.492, "optical_permittivity_zz": 3.807, "gap_ev": {"r2scan": 2.3, "hse06": 3.333, "dielectric_dependent_pbe0": 4.193, "dielectric_dependent_pbe0_with_vibrations": 4.056}, "cations": {"Hf": {"anions_around": 6.0, "median_bond_angstrom": 2.115}, "Sn": {"anions_around": 5.714, "median_bond_angstrom": 2.061}}, "largest_force_left_ev_angstrom": 0.019, "structure_from_learned_potential": {"lattice_angstrom": [[11.312, 0.0, 0.0], [0.0, 11.312, 0.0], [0.0, 0.0, 11.312]], "sites_fractional": [["O", 0.5564, 0.0609, 0.0974], ["O", 0.3879, 0.9266, 0.4164], ["O", 0.268, 0.8434, 0.9113], ["O", 0.1924, 0.6894, 0.0961], ["O", 0.2858, 0.4475, 0.2053], ["O", 0.0854, 0.5603, 0.9189], ["Sn", 0.1697, 0.5128, 0.0872], ["Sn", 0.033, 0.773, 0.0911], ["Sn", 0.4234, 0.533, 0.2961], ["Sn", 0.8925, 0.9124, 0.8234], ["Sn", 0.0948, 0.8262, 0.6369], ["Hf", 0.373, 0.7106, 0.0222], ["Sn", 0.6392, 0.7676, 0.2636], ["O", 0.3981, 0.5611, 0.4764], ["O", 0.3898, 0.2006, 0.5869], ["O", 0.0549, 0.9663, 0.7396], ["Sn", 0.9908, 0.3367, 0.2192], ["O", 0.1212, 0.2937, 0.5967], ["O", 0.1243, 0.9182, 0.1253], ["Sn", 0.6084, 0.9468, 0.972], ["O", 0.9268, 0.7801, 0.6964], ["O", 0.914, 0.1961, 0.1552], ["Sn", 0.0581, 0.1387, 0.6938], ["Hf", 0.3245, 0.2623, 0.2228], ["O", 0.5039, 0.8184, 0.9137], ["O", 0.7324, 0.2814, 0.7285], ["O", 0.7973, 0.7463, 0.3386], ["O", 0.8258, 0.9512, 0.4719], ["O", 0.0147, 0.036, 0.3197], ["O", 0.2704, 0.846, 0.6088], ["Sn", 0.2703, 0.9771, 0.0364], ["Sn", 0.9891, 0.0455, 0.1209], ["O", 0.8255, 0.0531, 0.7296], ["Sn", 0.5646, 0.292, 0.3938], ["O", 0.3912, 0.0538, 0.9363], ["O", 0.3877, 0.8648, 0.1288], ["O", 0.5167, 0.6926, 0.3585], ["O", 0.5399, 0.3106, 0.1023], ["Sn", 0.8687, 0.5961, 0.2598], ["O", 0.7408, 0.8441, 0.8916], ["O", 0.8826, 0.0368, 0.961], ["O", 0.3147, 0.2633, 0.0334], ["O", 0.1555, 0.2442, 0.2838], ["Sn", 0.0721, 0.1664, 0.4234], ["O", 0.4626, 0.1595, 0.324], ["O", 0.7233, 0.2229, 0.4246], ["O", 0.8186, 0.613, 0.8576], ["Hf", 0.9279, 0.8778, 0.356], ["O", 0.7668, 0.3293, 0.9519], ["O", 0.4304, 0.9791, 0.7002], ["Hf", 0.3487, 0.0269, 0.5578], ["O", 0.3998, 0.3595, 0.3581], ["O", 0.3801, 0.6622, 0.8302], ["Sn", 0.0005, 0.434, 0.5437], ["O", 0.308, 0.5331, 0.979], ["O", 0.6545, 0.8145, 0.0925], ["O", 0.9866, 0.2246, 0.8334], ["O", 0.9199, 0.4835, 0.6987], ["O", 0.0541, 0.5095, 0.2338], ["O", 0.9334, 0.5619, 0.4266], ["Sn", 0.4922, 0.5358, 0.6198], ["O", 0.7003, 0.6118, 0.1821], ["O", 0.5552, 0.3678, 0.5603], ["O", 0.5976, 0.442, 0.2969], ["O", 0.6047, 0.0903, 0.5914], ["O", 0.3134, 0.0786, 0.1854], ["Sn", 0.2881, 0.2988, 0.6917], ["Sn", 0.1087, 0.6334, 0.3872], ["Sn", 0.3851, 0.7504, 0.467], ["Sn", 0.8079, 0.1766, 0.869], ["O", 0.1457, 0.5269, 0.5191], ["O", 0.4585, 0.6193, 0.1437], ["Hf", 0.2426, 0.5531, 0.8168], ["Sn", 0.7732, 0.0973, 0.5431], ["O", 0.6075, 0.9302, 0.3104], ["Sn", 0.3921, 0.8272, 0.7708], ["O", 0.4717, 0.7237, 0.624], ["Sn", 0.6656, 0.4304, 0.1263], ["O", 0.635, 0.1093, 0.8881], ["O", 0.1952, 0.3782, 0.823], ["O", 0.9916, 0.7935, 0.9177], ["Hf", 0.7493, 0.4511, 0.8172], ["O", 0.9038, 0.8969, 0.1701], ["O", 0.6177, 0.5184, 0.7331], ["Sn", 0.5646, 0.2318, 0.6797], ["O", 0.1723, 0.0709, 0.5401], ["O", 0.1367, 0.6727, 0.7209], ["O", 0.8331, 0.4266, 0.2008], ["O", 0.8987, 0.6536, 0.0859], ["O", 0.0839, 0.3573, 0.0611], ["O", 0.9455, 0.1521, 0.5563], ["Sn", 0.9789, 0.6396, 0.8024], ["O", 0.0142, 0.7263, 0.2689], ["O", 0.2708, 0.6863, 0.3444], ["O", 0.4554, 0.2755, 0.8077], ["Sn", 0.7405, 0.6874, 0.0018], ["Sn", 0.4623, 0.9961, 0.2435], ["Hf", 0.4798, 0.197, 0.9751], ["O", 0.6603, 0.5262, 0.9743], ["O", 0.0563, 0.7991, 0.4692], ["O", 0.3449, 0.4667, 0.6888], ["O", 0.1272, 0.0964, 0.0103], ["O", 0.976, 0.3207, 0.4021], ["O", 0.2153, 0.1576, 0.7792], ["Sn", 0.1548, 0.2496, 0.9358]]}, "structure_after_r2scan": {"lattice_angstrom": [[11.387, 0.373, -0.27], [0.373, 11.64, -0.014], [-0.27, -0.014, 11.004]], "sites_fractional": [["O", 0.5692, 0.0602, 0.103], ["O", 0.3837, 0.9234, 0.4213], ["O", 0.2777, 0.8443, 0.9131], ["O", 0.1892, 0.6864, 0.0892], ["O", 0.2875, 0.4376, 0.2003], ["O", 0.0748, 0.5578, 0.9098], ["Sn", 0.1644, 0.5139, 0.0824], ["Sn", 0.0306, 0.7795, 0.0939], ["Sn", 0.4322, 0.5065, 0.2869], ["Sn", 0.8722, 0.9248, 0.8281], ["Sn", 0.0845, 0.8398, 0.6521], ["Hf", 0.3613, 0.6923, 0.0129], ["Sn", 0.6435, 0.7602, 0.2778], ["O", 0.3944, 0.5568, 0.4568], ["O", 0.3606, 0.1808, 0.5673], ["O", 0.0421, 0.9739, 0.7572], ["Sn", 0.9995, 0.3415, 0.213], ["O", 0.1178, 0.2881, 0.5929], ["O", 0.1306, 0.9156, 0.1148], ["Sn", 0.5593, 0.9229, 0.9916], ["O", 0.9133, 0.8012, 0.6946], ["O", 0.93, 0.2049, 0.1433], ["Sn", 0.0615, 0.1343, 0.6977], ["Hf", 0.3179, 0.2526, 0.2307], ["O", 0.5103, 0.7747, 0.9128], ["O", 0.7503, 0.2992, 0.7251], ["O", 0.8099, 0.7558, 0.3364], ["O", 0.8327, 0.9586, 0.4747], ["O", 0.0149, 0.0395, 0.3201], ["O", 0.2569, 0.8565, 0.6322], ["Sn", 0.2756, 0.9767, 0.0345], ["Sn", 0.0003, 0.0491, 0.1233], ["O", 0.8136, 0.0669, 0.7309], ["Sn", 0.5682, 0.2747, 0.4042], ["O", 0.4141, 0.0337, 0.9358], ["O", 0.4161, 0.8697, 0.1203], ["O", 0.5259, 0.6867, 0.3652], ["O", 0.5687, 0.3222, 0.0695], ["Sn", 0.8783, 0.6016, 0.2538], ["O", 0.7212, 0.8673, 0.8982], ["O", 0.889, 0.0483, 0.9623], ["O", 0.3274, 0.2486, 0.039], ["O", 0.1555, 0.2401, 0.2932], ["Sn", 0.0635, 0.1691, 0.4281], ["O", 0.473, 0.1586, 0.3097], ["O", 0.7332, 0.2166, 0.4098], ["O", 0.8023, 0.6341, 0.834], ["Hf", 0.9275, 0.8832, 0.355], ["O", 0.7917, 0.3512, 0.9535], ["O", 0.4488, 0.9514, 0.6974], ["Hf", 0.3382, 0.0141, 0.5699], ["O", 0.4036, 0.3466, 0.3615], ["O", 0.3549, 0.654, 0.8222], ["Sn", 0.0028, 0.4345, 0.543], ["O", 0.2991, 0.527, 0.9718], ["O", 0.6544, 0.8085, 0.1048], ["O", 0.994, 0.2281, 0.8347], ["O", 0.9187, 0.4941, 0.6937], ["O", 0.0557, 0.5105, 0.2293], ["O", 0.9404, 0.5686, 0.4286], ["Sn", 0.4782, 0.5202, 0.6146], ["O", 0.7015, 0.604, 0.2076], ["O", 0.5447, 0.3556, 0.5695], ["O", 0.5966, 0.4204, 0.2927], ["O", 0.6038, 0.1234, 0.5768], ["O", 0.3121, 0.0692, 0.1929], ["Sn", 0.2906, 0.2872, 0.6869], ["Sn", 0.1083, 0.641, 0.409], ["Sn", 0.3898, 0.7474, 0.4535], ["Sn", 0.8211, 0.1957, 0.877], ["O", 0.1486, 0.5194, 0.532], ["O", 0.4521, 0.6072, 0.1448], ["Hf", 0.2283, 0.5434, 0.8017], ["Sn", 0.7758, 0.1029, 0.5436], ["O", 0.6089, 0.9199, 0.3299], ["Sn", 0.3914, 0.8104, 0.7653], ["O", 0.456, 0.7047, 0.6214], ["Sn", 0.6775, 0.4393, 0.1255], ["O", 0.6417, 0.1607, 0.8752], ["O", 0.196, 0.3718, 0.8177], ["O", 0.9786, 0.7977, 0.9173], ["Hf", 0.7579, 0.4638, 0.8123], ["O", 0.9124, 0.907, 0.165], ["O", 0.6069, 0.5096, 0.7357], ["Sn", 0.5869, 0.237, 0.7081], ["O", 0.1553, 0.0585, 0.5486], ["O", 0.1204, 0.6776, 0.7172], ["O", 0.8448, 0.4344, 0.1953], ["O", 0.8895, 0.6682, 0.0813], ["O", 0.0961, 0.357, 0.0598], ["O", 0.9406, 0.1602, 0.5599], ["Sn", 0.9654, 0.6534, 0.7953], ["O", 0.018, 0.7263, 0.2704], ["O", 0.2493, 0.7122, 0.3559], ["O", 0.4422, 0.2611, 0.8023], ["Sn", 0.7317, 0.7029, 0.9854], ["Sn", 0.4679, 0.9944, 0.2546], ["Hf", 0.4961, 0.1955, 0.9834], ["O", 0.6744, 0.5417, 0.9753], ["O", 0.0484, 0.8018, 0.4806], ["O", 0.3387, 0.4547, 0.6823], ["O", 0.1375, 0.1009, 0.014], ["O", 0.9722, 0.3267, 0.3977], ["O", 0.2216, 0.1517, 0.7823], ["Sn", 0.1618, 0.2484, 0.9346]]}, "run_times": ["r²SCAN and HSE06 on the channel's crystal in our DFT code (8 atoms): 8 s on 16 vCPUs (Intel Xeon).", "melt, quench and vibrations of the glass with PET-MAD, 6 runs (105 atoms): 2,421 to 2,535 s each on 4 vCPUs (AMD EPYC).", "r²SCAN relaxation of the glass in our DFT code, 6 runs (105 atoms): 154 to 639 s each on 16 vCPUs (AMD EPYC, Intel Xeon).", "levels of the glass in our DFT code, once with HSE06 and twice with dielectric-dependent PBE0, 6 runs (105 atoms): 308 to 719 s each on 16 vCPUs (AMD EPYC, Intel Xeon).", "melt and quench of the insulator on the channel with PET-MAD, 10 runs (285 atoms): 1,310 to 2,521 s each on 16 vCPUs (AMD EPYC).", "r²SCAN relaxation of the stack in our DFT code, 10 runs (381 atoms): 249 to 688 s each on 16 vCPUs (AMD EPYC, Intel Xeon)."]}